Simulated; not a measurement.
{"material": "W(110) on Zr-ended ZrB₂(0001) (aluminium diboride structure)", "family": "metal films on borides", "design": {"metal": "W(110)", "substrate": "ZrB2(0001):Zr"}, "interface": "W(110) on Zr-ended ZrB₂(0001) (aluminium diboride structure)", "metal_structure": "bcc", "model": "A clean film on a clean face, at 0 K. It is strained to a common cell with at least six of its atoms to a layer, and never to a smaller one or a multiple of that, even where the two lattices match, so it usually meets the face at many different sites. The work of adhesion is the work to part them, or twice the metal's surface energy if that is less. The contact angle follows from it by the Young–Dupré equation.", "method": "r²SCAN+rVV10 with PAW at 450 eV, in the DFT code. The learned potential PET-MAD searched for the face's reconstruction and the film's placing, and DFT relaxed the lowest that it found, with the ceramic's lower half held and the film's outer layers rigid. There is no dipole correction. Each material's crystal and surface energy, and an insulator's band edges, were calculated once beforehand, and aren't among this design's timed runs.", "check_against_measurements": {"summary": "The work of adhesion was compared with published wetting, mostly read at second hand (Samsonov 1973, Passerone 2006 and 2007, and others). Nearly all is of liquid drops, whose works were divided by 0.78, the median ratio of the liquids' measured tensions to the calculated surface energies. On 18 pairs, changes were 1.21 J/m² off, against 1.36 for predicting none. All 18 were calculated to wet fully, though 13 were measured at over 90°, perhaps on oxidised faces. Each value is then twice the metal's surface energy, whatever the substrate. With one disputed pair, Cu on TiB₂, the method is no better than predicting no change. The height is unchecked. Those pairs are all on TiB₂, ZrB₂ and HfB₂, so the other borides are unchecked, as are films of Sb, Bi and compounds.", "properties": {"work of adhesion": {"bar": "missed, with an error in a change of 1.21 J/m² where at most 0.45 was allowed, and 55% of signs right where 80% were needed", "least_change_taken_as_resolved": "1.3 J/m²"}}}, "work_of_adhesion_J_per_m2": 4.95, "work_to_part_J_per_m2": 4.95, "work_to_part_before_sides_relax_J_per_m2": 5.1, "work_to_part_by_PET_MAD_J_per_m2": 4.6, "given_back_as_sides_relax_J_per_m2": {"film": 0.11, "ceramic": 0.04}, "contact_angle_degrees": 75, "metal_surface_energy_J_per_m2": 3.91, "ceramic_surface_energy_mean_of_both_faces_J_per_m2": 4.35, "first_layer_above_highest_ceramic_atom_angstrom": 2.57, "first_layer_to_nearest_ceramic_atom": {"W–B": {"least_angstrom": 4.32, "mean_angstrom": 4.41, "film_atoms": 6, "film_atoms_near_the_least": 6, "near_means_within_angstrom": 0.35}, "W–Zr": {"least_angstrom": 2.74, "mean_angstrom": 2.89, "film_atoms": 6, "film_atoms_near_the_least": 6, "near_means_within_angstrom": 0.35}}, "in_the_top_angstrom_of_a_cell_of_the_bare_face": "1 Zr", "area_angstrom2": 43.3, "film_principal_strains": [0.0215, 0.0009], "angle_as_laid_between_film_shortest_in_plane_bond_and_face_shortest_repeat_degrees": 19.1, "k_mesh": [5, 3, 1], "structure_relaxed_by_PET_MAD": {"cell_angstrom": [[-0.0, 5.48, 0.0], [-7.91, -2.74, 0.0], [0.0, 0.0, 29.033]], "elements": ["B", "B", "B", "B", "B", "B", "B", "B", "B", "B", "Zr", "Zr", "Zr", "Zr", "Zr", "B", "B", "B", "B", "B", "B", "B", "B", "B", "B", "Zr", "Zr", "Zr", "Zr", "Zr", "B", "B", "B", "B", "B", "B", "B", "B", "B", "B", "Zr", "Zr", "Zr", "Zr", "Zr", "W", "W", "W", "W", "W", "W", "W", "W", "W", "W", "W", "W", "W", "W", "W", "W", "W", "W", "W", "W", "W", "W", "W", "W"], "positions_angstrom": [[-6.327, 1.827, 5.5], [-3.163, 1.827, 5.5], [-4.745, -0.913, 5.5], [-7.909, -0.913, 5.5], [-1.581, 4.567, 5.5], [-4.747, 0.914, 5.5], [-1.583, 0.914, 5.5], [-3.165, 3.654, 5.5], [-6.328, -1.826, 5.5], [-0.001, 3.654, 5.5], [-6.328, 0.0, 7.142], [-3.164, 0.0, 7.142], [-4.746, 2.74, 7.142], [-7.91, -2.74, 7.142], [-1.582, 2.74, 7.142], [-6.328, 1.827, 8.954], [-3.164, 1.827, 8.954], [-4.746, -0.913, 8.954], [0.0, 1.827, 8.954], [-1.582, 4.567, 8.954], [-4.746, 0.913, 8.954], [-1.582, 0.913, 8.954], [-3.164, 3.653, 8.954], [-6.328, -1.827, 8.954], [0.0, 3.653, 8.954], [-6.328, 0.001, 10.732], [-3.164, 0.0, 10.731], [-4.747, 2.74, 10.736], [0.001, 0.003, 10.736], [-1.583, 2.743, 10.73], [-6.337, 1.832, 12.517], [-3.156, 1.822, 12.516], [-4.748, -0.925, 12.512], [-7.904, -0.899, 12.51], [-1.589, 4.574, 12.51], [-4.75, 0.904, 12.511], [-1.59, 0.925, 12.515], [-3.159, 3.652, 12.512], [-6.321, -1.829, 12.517], [0.003, 3.668, 12.51], [-6.318, -0.001, 14.267], [-3.202, -0.021, 14.276], [-4.703, 2.676, 14.258], [-0.054, 0.066, 14.255], [-1.537, 2.778, 14.266], [-5.0, 3.364, 16.916], [-2.313, 4.163, 16.826], [-7.507, 2.234, 16.909], [-4.913, 6.047, 16.852], [-2.314, 6.898, 16.816], [-7.638, 5.03, 16.854], [-6.262, 4.179, 19.088], [-3.61, 5.098, 19.078], [-0.994, 5.981, 19.092], [-6.276, 1.417, 19.087], [-3.634, 2.347, 19.093], [-1.016, 3.233, 19.072], [-4.951, 3.251, 21.298], [-2.315, 4.164, 21.298], [-7.588, 2.337, 21.298], [-4.951, 5.991, 21.298], [-2.315, 6.904, 21.298], [-7.588, 5.077, 21.298], [-6.27, 4.164, 23.533], [-3.633, 5.077, 23.533], [-0.996, 5.991, 23.533], [-6.27, 1.424, 23.533], [-3.633, 2.337, 23.533], [-0.996, 3.251, 23.533]]}, "structure_relaxed_by_DFT": {"cell_angstrom": [[-0.0, 5.48, 0.0], [-7.91, -2.74, 0.0], [0.0, 0.0, 29.033]], "elements": ["B", "B", "B", "B", "B", "B", "B", "B", "B", "B", "Zr", "Zr", "Zr", "Zr", "Zr", "B", "B", "B", "B", "B", "B", "B", "B", "B", "B", "Zr", "Zr", "Zr", "Zr", "Zr", "B", "B", "B", "B", "B", "B", "B", "B", "B", "B", "Zr", "Zr", "Zr", "Zr", "Zr", "W", "W", "W", "W", "W", "W", "W", "W", "W", "W", "W", "W", "W", "W", "W", "W", "W", "W", "W", "W", "W", "W", "W", "W"], "positions_angstrom": [[-6.327, 1.827, 5.5], [-3.163, 1.827, 5.5], [-4.745, -0.913, 5.5], [-7.909, -0.913, 5.5], [-1.581, 4.567, 5.5], [-4.747, 0.914, 5.5], [-1.583, 0.914, 5.5], [-3.165, 3.654, 5.5], [-6.328, -1.826, 5.5], [-0.001, 3.654, 5.5], [-6.328, 0.0, 7.142], [-3.164, 0.0, 7.142], [-4.746, 2.74, 7.142], [-7.91, -2.74, 7.142], [-1.582, 2.74, 7.142], [-6.328, 1.827, 8.954], [-3.164, 1.827, 8.954], [-4.746, -0.913, 8.954], [0.0, 1.827, 8.954], [-1.582, 4.567, 8.954], [-4.746, 0.913, 8.954], [-1.582, 0.913, 8.954], [-3.164, 3.653, 8.954], [-6.328, -1.827, 8.954], [0.0, 3.653, 8.954], [-6.328, -0.0, 10.733], [-3.167, -0.001, 10.729], [-4.745, 2.739, 10.737], [-0.001, 0.002, 10.737], [-1.579, 2.742, 10.728], [-6.334, 1.832, 12.519], [-3.158, 1.822, 12.51], [-4.747, -0.924, 12.508], [-7.906, -0.899, 12.501], [-1.588, 4.572, 12.502], [-4.748, 0.902, 12.501], [-1.588, 0.921, 12.509], [-3.159, 3.65, 12.503], [-6.323, -1.831, 12.517], [0.002, 3.665, 12.508], [-6.321, -0.002, 14.234], [-3.195, -0.024, 14.249], [-4.698, 2.684, 14.223], [-0.059, 0.057, 14.224], [-1.549, 2.771, 14.24], [-4.985, 3.348, 16.87], [-2.311, 4.155, 16.793], [-7.532, 2.236, 16.868], [-4.921, 6.052, 16.807], [-2.315, 6.891, 16.776], [-7.629, 5.012, 16.81], [-6.26, 4.164, 19.028], [-3.62, 5.089, 19.014], [-0.998, 5.978, 19.029], [-6.275, 1.419, 19.027], [-3.628, 2.342, 19.032], [-1.004, 3.233, 19.013], [-4.949, 3.249, 21.24], [-2.312, 4.162, 21.24], [-7.585, 2.335, 21.24], [-4.949, 5.989, 21.24], [-2.312, 6.902, 21.24], [-7.585, 5.075, 21.24], [-6.267, 4.162, 23.475], [-3.63, 5.075, 23.475], [-0.994, 5.989, 23.475], [-6.267, 1.422, 23.475], [-3.63, 2.335, 23.475], [-0.994, 3.249, 23.475]]}, "run_times": ["search of a film's placings with PET-MAD (69 atoms): 44 s on 16 vCPUs (AMD EPYC).", "r²SCAN+rVV10 relaxation of a slab, 5 runs (24 to 69 atoms): 33 to 102 s each on 16 vCPUs (AMD EPYC, Intel Xeon)."]}